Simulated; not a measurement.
{"formula": "CsPdRu2O8", "space_group": "C2/m", "property": "electric field gradients and quadrupole couplings", "method": {"name": "r²SCAN", "program": "dft", "known_error": "In our tests on 74 crystals, none a known magnet or with a U, 83 quadrupole couplings lay typically 10% from the measured ones, but small ones can be far off, and in four salts with nearly degenerate d orbitals Fe's Mössbauer splittings were mostly 1.6 to 3 times too large."}, "notes": ["The gradients are for atoms at rest. Vzz is the tensor's principal value of largest size. A coupling is the size of eQVzz/h, for the isotope's tabulated quadrupole moment Q (Stone, IAEA, INDC(NDS)-0833, 2021). A site's number counts its element's sites in the structure's order.", "The gradients are those of the magnetic state, whose order, uneven filling of the orbitals or slight distortion can give a site a gradient or an asymmetry that the structure's symmetry forbids. Where it makes a site's atoms differ, the largest is given. An NQR line leaves out the hyperfine field of that order, which would split it.", "The remaining notes are on the crystal's structure and ground state.", "r²SCAN can choose the wrong magnetic order, or give one to a crystal that really has none."], "caution": "Some of these results are doubtful; see the notes after them.", "structure": {"cell": {"a": 8.215, "b": 5.928, "c": 8.523, "beta": 102.54}, "sites": [["Cs", "2a", 0, 0, 0], ["Pd", "2c", 0, 0, 0.5], ["Ru", "4i", 0.4078, 0, 0.696], ["O", "4i", 0.247, 0, 0.516], ["O", "4i", 0.3265, 0, 0.8664], ["O", "8j", 0.0236, 0.254, 0.6821]], "relaxed_in": "r²SCAN", "starting_structure": "a calculated one from the Alexandria database"}, "values": {"sites": {"Cs": {"Vzz_1e21_V_per_m2": -10.7, "asymmetry": 0.51, "isotope": "133Cs", "quadrupole_coupling_size_MHz": 0.888, "highest_NQR_line_MHz": 0.185}, "Pd": {"Vzz_1e21_V_per_m2": null}, "Ru": {"Vzz_1e21_V_per_m2": 5.66, "asymmetry": 0.65, "isotope": "101Ru", "quadrupole_coupling_size_MHz": 63.0, "highest_NQR_line_MHz": 17.7}, "O1": {"Vzz_1e21_V_per_m2": 10.0, "asymmetry": 0.95, "Vzz_axis": "at 17° to its shortest bond (to Ru)", "isotope": "17O", "quadrupole_coupling_size_MHz": 6.19, "highest_NQR_line_MHz": 1.65}, "O2": {"Vzz_1e21_V_per_m2": 6.87, "asymmetry": 0.05, "Vzz_axis": "towards a neighbouring Ru", "isotope": "17O", "quadrupole_coupling_size_MHz": 4.25, "highest_NQR_line_MHz": 1.27}, "O3": {"Vzz_1e21_V_per_m2": 8.43, "asymmetry": 0.48, "Vzz_axis": "at 16° to its shortest bond (to Ru)", "isotope": "17O", "quadrupole_coupling_size_MHz": 5.22, "highest_NQR_line_MHz": 1.5}}}, "ground_state": {"method": "r²SCAN", "program": "dft", "energy_above_hull_meV_per_atom": 87, "magnetic_order": "antiferromagnetic"}, "notes_on_the_results": {"notes": ["In 10²¹ V/m², Vzz comes out as +6.34 (asymmetry 0.10) at Pd. That isn't given as a value, since it's what is left of large parts that cancel, on which our codes have disagreed.", "By Löwdin's projections, O1's p orbital along the axis of Vzz holds 1.42 electrons, and the two across it 1.67 each on average; O2's p orbital along the axis of Vzz holds 1.42 electrons, and the two across it 1.62 each on average; O3's p orbital along the axis of Vzz holds 1.43 electrons, and the two across it 1.65 each on average. These counts move charge from anions to cations, so they compare only between sites with like neighbours, and to about 0.03 electron. In our tests such counts followed large changes of a gradient, but not always those of about 10%.", "Where the asymmetry is near 1, Vzz's sign and axis say little.", "The remaining notes are on the crystal's structure and ground state.", "Without a U, the gap in r²SCAN of a compound with moments on an open d shell can be several times too narrow.", "The ground state leaves out spin–orbit coupling, which is strong on Ru, and can change or remove the moments, and with them the order and any gap."]}, "run_times": {"this_property": ["r²SCAN single point with electric field gradients (24 atoms, 100 k-points, spin-polarised): 74 s on 16 vCPUs (Intel Xeon).", "r²SCAN single point (24 atoms, 100 k-points, spin-polarised): 1.7 min on 16 vCPUs (Intel Xeon).", "Together these used 47 vCPU-minutes."]}}